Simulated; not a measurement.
{"formula": "Hf5Mn4Pd", "space_group": "P4/mmm", "property": "electric field gradients and quadrupole couplings", "method": {"name": "r²SCAN", "program": "our DFT code", "known_error": "In our tests on 74 crystals, none a known magnet or with a U, 83 quadrupole couplings lay typically 10% from the measured ones, but small ones can be far off, and in four salts with nearly degenerate d orbitals Fe's Mössbauer splittings were mostly 1.6 to 3 times too large."}, "notes": ["The gradients are for atoms at rest. Vzz is the tensor's principal value of largest size. A coupling is the size of eQVzz/h, for the isotope's tabulated quadrupole moment Q (Stone, IAEA, INDC(NDS)-0833, 2021). A site's number counts its element's sites in the structure's order.", "Spin–orbit coupling is left out, which can move the gradients at and beside Hf. In our tests it moved some heavy elements' by next to nothing, and Bi's in Bi₂Se₃ by over half.", "The gradient at Pd is what is left of large parts that cancel. In our repeats of gradients over 0.3 × 10²¹ V/m² that passed our other checks, our DFT code's and VASP's sizes differed by over a quarter at 3 of 36 sites of Pd and 12 of 55 of Pt.", "The gradients are those of the magnetic state, whose order, uneven filling of the orbitals or slight distortion can give a site a gradient or an asymmetry that the structure's symmetry forbids. Where it makes a site's atoms differ, the largest is given. An NQR line leaves out the hyperfine field of that order, which would split it.", "The remaining notes are on the crystal's structure and ground state.", "r²SCAN can give a metal moments that are too large, or that the real one lacks, and can choose the wrong order.", "r²SCAN's large moments on Mn made several metals' volumes over 5% too large in our tests."], "caution": "Some of these results are doubtful; see the notes after them.", "values": {"sites": {"Hf1": {"Vzz_1e21_V_per_m2": -4.64, "asymmetry": 0.0, "isotope": "177Hf", "quadrupole_coupling_size_MHz": 378, "highest_NQR_line_MHz": 81.0}, "Hf2": {"Vzz_1e21_V_per_m2": 2.02, "asymmetry": 0.0, "isotope": "177Hf", "quadrupole_coupling_size_MHz": 165, "highest_NQR_line_MHz": 35.3}, "Hf3": {"Vzz_1e21_V_per_m2": 7.1, "asymmetry": 0.0, "isotope": "177Hf", "quadrupole_coupling_size_MHz": 579, "highest_NQR_line_MHz": 124}, "Mn1": {"Vzz_1e21_V_per_m2": -0.75, "asymmetry": 0.0, "Vzz_axis": "along c", "isotope": "55Mn", "quadrupole_coupling_size_MHz": 5.96, "highest_NQR_line_MHz": 1.79}, "Mn2": {"Vzz_1e21_V_per_m2": 1.87, "asymmetry": 0.0, "Vzz_axis": "along c", "isotope": "55Mn", "quadrupole_coupling_size_MHz": 14.9, "highest_NQR_line_MHz": 4.47}, "Pd": {"Vzz_1e21_V_per_m2": -7.33, "asymmetry": 0.0, "isotope": "105Pd", "quadrupole_coupling_size_MHz": 117, "highest_NQR_line_MHz": 35.1}}}, "structure": {"cell": {"a": 3.193, "c": 16.712}, "sites": [["Hf", "1a", 0, 0, 0], ["Hf", "2g", 0, 0, 0.2138], ["Hf", "2g", 0, 0, 0.3953], ["Mn", "2h", 0.5, 0.5, 0.1091], ["Mn", "2h", 0.5, 0.5, 0.3081], ["Pd", "1d", 0.5, 0.5, 0.5]], "relaxed_in": "r²SCAN", "starting_structure": "a calculated one from the Alexandria database"}, "ground_state": {"method": "r²SCAN", "program": "our DFT code", "energy_above_hull_meV_per_atom": 103, "magnetic_order": "antiferromagnetic", "kind_of_order_is_decided_in_this_method": false}, "notes_on_the_results": {"notes": ["By Löwdin's projections, Mn1's d orbitals hold 5.64 electrons, and dxy + dx²−y² − (dxz + dyz)/2 − dz² is −0.02, with z along the axis of Vzz; Mn2's d orbitals hold 6.03 electrons, and dxy + dx²−y² − (dxz + dyz)/2 − dz² is −0.05, with z along the axis of Vzz. These counts move charge from anions to cations, so they compare only between sites with like neighbours, and to about 0.03 electron. A positive imbalance makes Vzz more positive, but uneven p orbitals, which aren't counted, often outweigh it.", "At Hf1, Hf2, Hf3 and Pd, a coarser mesh of k-points may change the gradient by up to a quarter, or by 0.04 × 10²¹ V/m² where it is small.", "The remaining notes are on the crystal's structure and ground state.", "The magnetic order is undecided, since the lowest states are too close to rank with confidence."]}, "run_times": {"this_property": ["Our DFT code, r²SCAN single point with electric field gradients, 2 runs (20 atoms, spin-polarised): 1.8 min (242 k-points) and 2.8 min (578 k-points) on 16 vCPUs (Intel Xeon).", "Our DFT code, r²SCAN single point (20 atoms, 256 k-points, spin-polarised): 94 s on 16 vCPUs (Intel Xeon).", "Together these used 99 vCPU-minutes."]}}